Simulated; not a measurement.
{"formula": "CaLa", "space_group": "P4/nmm", "property": "altermagnetism and spin splitting", "method": {"name": "r²SCAN", "program": "dft", "known_error": "Its classing of a given order agreed with a second analysis for all 137 antiferromagnets in our tests, so it is as sure as the calculated order and structure."}, "notes": ["In the calculated order, spins are opposed in half of the La–La pairs at 3.71 Å and in half at 3.84 Å. The real crystal's pattern can be another."], "caution": "The crystal's structure or ground state is in some doubt; see the notes after the results.", "values": {"is_altermagnet": false, "largest_spin_moment_within_a_sphere_μB": 0.06}, "structure": {"origin_choice": 2, "cell": {"a": 3.839, "c": 11.152}, "sites": [["Ca", "2c", 0.25, 0.25, 0.1319], ["La", "2c", 0.25, 0.25, 0.6132]], "relaxed_in": "r²SCAN", "starting_structure": "a calculated one from the Alexandria database"}, "ground_state": {"method": "r²SCAN", "program": "dft", "energy_above_hull_meV_per_atom": 14, "magnetic_order": "antiferromagnetic"}, "notes_on_the_results": {"notes": ["It isn't an altermagnet, since a translation takes one spin's atoms to the other's, which makes the two spins' bands the same at every k-point. None of the orders that were searched is one.", "The remaining notes are on the crystal's structure and ground state.", "Learned potentials relaxed some other structures of this formula and put them higher, and DFT didn't calculate them, so one may still be lower.", "DFT often gives a metal weak moments that the real one lacks, so this one's may not be real."]}}